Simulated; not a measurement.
{"formula": "La2Zr2O7", "space_group": "Fd-3m", "property": "surface energy and band edges", "of": {"face": "(2 1 0)", "terminations": ["La (out of La2Zr2), with 2 O (out of 3 O) at 0.61 Å, O at 0.81 Å, O at 1.02 Å, La2Zr (out of La2Zr2) at 1.21 Å, O at 1.39 Å, O at 1.60 Å, 2 O (out of 3 O) at 1.81 Å and O at 2.02 Å beneath it as cut", "O (out of 3 O), with Zr (out of La2Zr2) at 0.61 Å, O (out of 3 O) at 1.21 Å, O at 1.42 Å, O at 1.63 Å, LaZr2 (out of La2Zr2) at 1.81 Å and O at 2.00 Å beneath it as cut"]}, "method": {"name": "r²SCAN on a slab", "program": "dft"}, "notes": ["The cut isn't flat, but goes round some atoms.", "The cut breaks 13.8 La–O (2.34 to 2.64 Å) and 7.6 Zr–O (2.11 Å) bonds per nm², for the two new faces together.", "The slab's two sides differ, so its energy and stress are their means, and any pair of numbers is in the order of the terminations.", "The slab is bare and stoichiometric. A learned potential (PET-OMat) chose its cut.", "The remaining notes are on the crystal's structure and ground state.", "The gap in r²SCAN is typically 20 to 30% too narrow, by our tests."], "caution": "Some of these results are doubtful; see the notes after them.", "structure": {"origin_choice": 2, "cell": {"a": 10.814}, "sites": [["La", "16c", 0, 0, 0], ["Zr", "16d", 0.5, 0.5, 0.5], ["O", "8a", 0.125, 0.125, 0.125], ["O", "48f", 0.4184, 0.125, 0.125]], "relaxed_in": "r²SCAN", "starting_structure": "a measured one from the Crystallography Open Database", "slab": {"atoms": 176, "thickness_A": 19.3, "surface_cell": {"a": 10.81, "b": 13.24, "gamma": 114.1}}}, "values": {"mean_surface_energy_J_per_m2": null, "ionisation_energy_eV": null, "electron_affinity_eV": null}, "ground_state": {"method": "r²SCAN", "program": "dft", "energy_above_hull_meV_per_atom": 0, "magnetic_order": "none"}, "notes_on_the_results": {"notes": ["As cut, the slab has an electric field inside, from a polar cut or from charge that passes between its sides, and it wasn't relaxed. Another termination of this face needn't have one. Such a field tilts a slab's levels, and makes its energy depend on its thickness. So its figures are unreliable, and none is given as a value.", "The remaining notes are on the crystal's structure and ground state.", "Learned potentials relaxed some other structures of this formula and put them higher, and DFT didn't calculate them, so one may still be lower."], "on_the_method": {"known_error": "None applies, since it gives no value."}}, "run_times": {"this_property": ["The learned potential PET-OMat, first guess at the structure, which DFT may not use (22 atoms): 8 s on 4 vCPUs (AMD EPYC).", "The learned potential PET-OMat, screening and relaxations of candidate slabs, 7 runs: from 75 s (at most 128 atoms, 1 face) to 5.2 min (at most 200 atoms, 1 face) on 16 vCPUs, summing to 18 min.", "r²SCAN single point, 23 runs: from 14 s (22 atoms, 66 k-points) to 77 min (176 atoms, 6 k-points, cell with vacuum) on 16 vCPUs, summing to 4.3 h.", "r²SCAN single point, 6 runs (22 atoms): from 7 s (36 k-points) to 28 s (90 k-points) on 4 vCPUs (AMD EPYC), summing to 94 s.", "r²SCAN single point, 8 runs (cell with vacuum): from 29 min (132 atoms, 40 k-points) to 2.8 h (176 atoms, 32 k-points) on 32 vCPUs (AMD EPYC), summing to 7.7 h.", "r²SCAN relaxation in a fixed cell, 2 runs (3 k-points, cell with vacuum): 12 min (110 atoms, 6 steps) and 52 min (176 atoms, 9 steps) on 16 vCPUs (AMD EPYC).", "r²SCAN single point with band energies (176 atoms, 6 k-points, bands at 10 k-points, cell with vacuum): 36 min on 16 vCPUs (AMD EPYC).", "r²SCAN single point with band energies, 2 runs (22 atoms, bands at 1 k-point): 3 s (16 k-points) and 6 s (3×3×3 k-mesh) on 4 vCPUs (AMD EPYC).", "HSE06 single point (22 atoms, 16 k-points): 33 s on 16 vCPUs (Intel Xeon).", "HSE06 single point (110 atoms, 2 k-points, cell with vacuum): 96 min on 32 vCPUs (Intel Xeon).", "Together these used 400 vCPU-hours.", "These runs were for 11 cuts of its faces together."]}}